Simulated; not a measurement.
{"step": "CH3C* + O* → CH2C* + OH*", "face": "Mo(321)", "about": "Part of a network of reactions for the thermal atomic layer deposition of Mo on itself. The slab was cut from the crystal at rev-vdW-DF2's lattice (a = 3.149 Å), and is 8.2 Å thick, with its lowest 45% of atoms held. It has narrow (110) terraces, between close-packed steps. In rev-vdW-DF2's tests of this slab with Cl, CO and an adatom, a finer k-mesh than the energies' moved an energy of adsorption by up to 0.02 eV (0.9%), a wider cell (where the site was the same) by 0.010 eV (0.5%), and more held layers by 0.007 eV (0.4%), where the percentages are of those energies' mean size.", "method": "Plane-wave PAW DFT in our DFT code. rev-vdW-DF2 made the structures and vibrations, from starts that learned potentials proposed, and r²SCAN+rVV10, optB88-vdW and RPBE are single points on those structures. optB88-vdW is close kin to rev-vdW-DF2, so their agreement shows little, and RPBE has no dispersion, so it binds large fragments too weakly. A star marks what is adsorbed. Each fragment is alone in its cell on a clean face, where a film that grows is crowded and rough. Energies are electronic, with no zero-point energy unless they say so. The slab is Mo66, with its lowest 30 atoms held, in a cell of 1.11 nm² by 25 Å, with a dipole correction. Its k-mesh is 2×2 shifted for structures and 3×3 for energies, which are extrapolated from a Gaussian smearing of 0.2 eV. Each energy had a search for lower electronic states. rev-vdW-DF2's also tested for a magnet, and the other methods have spin only where it found one. Wavenumbers are with the slab held still, so by the reduced mass the stretch of a bond to one of its atoms is too low, by up to about half where that atom is much the lighter. Reactants and products are each at their lowest found, and apart, from runs that aren't among those timed here. Atoms count as bonded within 1.22 times the sum of their covalent radii plus 0.1 Å, and hollows of different stacking aren't told apart.", "search": "The learned potential PET-MAD began 18 scans and 40 guesses with the bonds half made, and refined the lowest, which it also tried at 24 other places. Another learned potential climbed from 32 copies of the lowest tops. DFT tried 3 of the lowest paths, and a lower one may exist. Moves between sites and conformers are taken to be faster than the step. One calculator jumped between all these structures, which is the likely cause of any warning on its trajectory's energy.", "known_errors": ["Against 15 barriers of small molecules on Ru, Rh, Ir and NiAl, derived from measurements (three are those of functionals that match molecular beams, one of them RPBE), the mean absolute error was 0.41 eV (46% of the mean size) in rev-vdW-DF2, 0.50 (55%) in r²SCAN+rVV10, 0.35 (39%) in optB88-vdW and 0.16 (18%) in RPBE. On average rev-vdW-DF2 put the 7 from the gas 0.56 eV (77%) too low, the 5 splittings on the surface 0.29 eV (31%) too low and the 3 recombinations 0.28 eV (22%) too high. In rev-vdW-DF2, 29 differences between them of over 0.2 eV (0.87 on average) were 58% off, and 86% had the right sign. So rev-vdW-DF2 missed our pass mark (0.2 eV and 25%, with differences under 50% off and 85% right in sign). RPBE met it. Trends between faces are barely tested. No measured case had a halogen, a precursor or a large ligand, or was on Mo or a silicide.", "A random 162 steps were searched again on PET-MAD alone, about three times as hard and from another seed. In rev-vdW-DF2 its top was over 0.1 eV lower (about 14% of a typical barrier) in 24, and that much higher in 11. Only 10 of the lower ones were converged saddles that lead to the products, and those were at most 0.5 eV lower.", "As a test of the program alone, VASP made r²SCAN+rVV10 single points on the same structures for 1099 steps of smaller fragments without spin. Its barriers differed from our DFT code's by a mean 0.004 eV (0.6% of their mean size), and by at most 0.03."], "outcome": "The top is a saddle that was converged on DFT's forces, with a negative curvature along its mode. DFT relaxations from its two sides gave the structures before and after it. Those could stop at 0.05 eV/Å, so either may be a shelf and no true minimum.", "top_above_the_reactants_eV": {"rev-vdW-DF2": 1.2, "r²SCAN+rVV10": 1.29, "optB88-vdW": 1.25, "RPBE": 1.25, "range": "0.09 eV, 7% of their mean size (0.09 eV without RPBE)"}, "reaction_energy_eV": {"rev-vdW-DF2": 0.21, "r²SCAN+rVV10": 0.16, "optB88-vdW": 0.25, "RPBE": 0.2, "range": "0.09 eV, 44% of their mean size (0.09 eV without RPBE)", "signs": "agree"}, "rates": {"about": "By transition-state theory, at kT/h over the highest in free energy of the top and the two sides, with no tunnelling, diffusion or count of equivalent paths. Where two fragments meet, a constant is per site, and is to be multiplied by both coverages. The adsorbate's atoms vibrate harmonically on a rigid slab, with imaginary modes and those under 50 cm⁻¹ raised to that, which understates the entropy of what is loosely bound.", "°C": [200, 300, 400], "forward": {"rev-vdW-DF2_zero_point_change_to_the_top_eV": -0.12, "rev-vdW-DF2_prefactor_over_the_top_at_300_°C_per_s": "5.2e+12", "log10_rate_constant_per_s": {"rev-vdW-DF2": [1.2, 3.2, 4.7], "r²SCAN+rVV10": [0.2, 2.4, 4.0], "optB88-vdW": [0.6, 2.8, 4.3], "RPBE": [0.6, 2.8, 4.3], "range": [1.0, 0.8, 0.7], "range_without_RPBE": [1.0, 0.8, 0.7]}}, "backward": {"rev-vdW-DF2_zero_point_change_to_the_top_eV": -0.09, "rev-vdW-DF2_prefactor_over_the_top_at_300_°C_per_s": "4.9e+12", "log10_rate_constant_per_s": {"rev-vdW-DF2": [3.1, 4.8, 6.0], "r²SCAN+rVV10": [1.5, 3.5, 4.9], "optB88-vdW": [2.9, 4.6, 5.8], "RPBE": [2.5, 4.3, 5.5], "range": [1.6, 1.3, 1.1], "range_without_RPBE": [1.6, 1.3, 1.1]}}}, "in_rev-vdW-DF2": {"apart": {"CH3C*": "C to 4 Mo; C to 1 Mo; H to 1 Mo", "O*": "O to 3 Mo", "CH2C*": "C to 3 Mo (×2); H to 1 Mo", "OH*": "O to 2 Mo"}, "along_the_path": {"before": {"eV_against_the_top_on_the_structures_mesh": -1.14, "parting_C2–H5_Å": 1.1, "forming_H5–O6_Å": 3.46, "bonded": "C to 4 Mo; C to 1 Mo; H to 1 Mo; O to 3 Mo"}, "top": {"eV_against_the_top_on_the_structures_mesh": 0.0, "parting_C2–H5_Å": 1.54, "forming_H5–O6_Å": 1.24, "bonded": "C to 4 Mo; C to 1 Mo; H to 1 Mo; O to 3 Mo"}, "after": {"eV_against_the_top_on_the_structures_mesh": -0.75, "parting_C2–H5_Å": 3.37, "forming_H5–O6_Å": 0.97, "bonded": "C to 4 Mo; C to 1 Mo; O to 2 Mo"}}, "at_the_top": {"bonds_to_the_slab_Å": {"C1–Mo(s)": [2.17, 2.18, 2.2, 2.21], "C2–Mo(s)": [2.32], "H5–Mo(s)": [2.02], "O6–Mo(s)": [2.06, 2.08, 2.41]}, "own_bonds_Å": {"C1–C2": 1.48, "C2–H3": 1.1, "C2–H4": 1.1, "H5–O6": 1.24}, "bader_charge_e": -1.88, "bader_charges_e": {"C1": -0.91, "C2": -0.28, "H3": 0.03, "H4": 0.02, "H5": 0.38, "O6": -1.12}, "work_function_eV": {"clean": 4.45, "with_it": 4.35}, "d_band_centre_of_the_bonded_atoms_when_clean_eV": -0.19, "largest_move_of_a_slab_atom_Å": 0.18, "wavenumbers_cm-1": "1416i 165 213 327 345 383 401 472 507 625 921 975 1061 1119 1377 1480 2915 2985", "structure_Å": "C1 0.00 0.00 0.20; C2 0.69 0.52 1.41; H3 1.19 -0.25 2.01; H4 0.08 1.20 2.03; H5 1.95 1.41 1.38; O6 2.93 2.13 1.20; Mo(s) 0.82 -1.18 -1.49; Mo(s) -1.25 0.76 -1.41; Mo(s) 1.62 1.21 -0.60; Mo(s) -1.17 -1.86 0.01; Mo(s) 2.61 3.80 0.03; Mo(s) 4.62 1.68 0.06"}}, "run_times": ["a search for a fragment's poses with the learned potential PET-MAD (71 atoms): 226 s on 16 vCPUs (Intel Xeon).", "a search for a step's saddles with the learned potential PET-MAD (72 atoms): 281 s on 16 vCPUs (AMD EPYC).", "rev-vdW-DF2 search for a saddle and its ends in our DFT code, with the learned potential PET-MAD choosing the steps (72 atoms): 755 s on 16 vCPUs (AMD EPYC).", "rev-vdW-DF2 relaxation of a slab in our DFT code (66 atoms): 29 s on 16 vCPUs (AMD EPYC).", "rev-vdW-DF2 single point on a slab in our DFT code, with a search for lower electronic states, 3 runs (66 to 72 atoms): 16 to 306 s each on 16 vCPUs (AMD EPYC).", "r²SCAN+rVV10 single point on a slab in our DFT code, with a search for lower electronic states, 2 runs (66 to 72 atoms): 117 to 181 s each on 16 vCPUs (AMD EPYC).", "optB88-vdW single point on a slab in our DFT code, with a search for lower electronic states, 2 runs (66 to 72 atoms): 36 to 126 s each on 16 vCPUs (AMD EPYC, Intel Xeon).", "RPBE single point on a slab in our DFT code, with a search for lower electronic states, 2 runs (66 to 72 atoms): 34 to 46 s each on 16 vCPUs (AMD EPYC).", "searches for saddles and their ends with a learned potential, and not DFT (72 atoms): 17 s on one shared H100.", "rev-vdW-DF2 force constants of an adsorbate by finite differences in our DFT code (72 atoms): 462 s on 16 vCPUs (AMD EPYC)."]}